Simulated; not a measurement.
{"formula": "NdYb3S6", "space_group": "P2_1/m", "property": "a calculation that gave no result", "of": {"calculation": "small strains"}, "method": {"name": "small strains, for the crystal as relaxed in r²SCAN+rVV10", "program": "Our DFT code for the ground state"}, "notes": ["The remaining notes are on the crystal's structure and ground state.", "Nd is calculated as trivalent, with its 4f electrons held in the core, so their moment and levels are left out. Its PAW file is pslibrary's, regenerated with an added f projector that was set by agreement with VASP.", "r²SCAN binds trivalent Yb too weakly, by about 0.6 eV for each Yb atom beyond its usual error, and divalent YbCl₂ by 0.4, in our tests against measurement. It also puts Yb's filled 4f levels too high, which narrows the gap of a compound of divalent Yb or closes it.", "r²SCAN+rVV10 can give a metal moments that are too large, or that the real one lacks, and can choose the wrong order."], "caution": "The crystal's structure or ground state is in some doubt; see the notes after the results.", "structure": {"cell": {"a": 11.199, "b": 3.951, "c": 10.828, "beta": 108.45}, "sites": [["Nd", "2e", 0.1985, 0.25, 0.0526], ["Yb", "2e", 0.0015, 0.25, 0.685], ["Yb", "2e", 0.3339, 0.25, 0.4457], ["Yb", "2e", 0.5854, 0.25, 0.1615], ["S", "2e", 0.1079, 0.25, 0.4752], ["S", "2e", 0.2528, 0.25, 0.8025], ["S", "2e", 0.5544, 0.25, 0.393], ["S", "2e", 0.595, 0.25, 0.9173], ["S", "2e", 0.7704, 0.25, 0.7326], ["S", "2e", 0.9607, 0.25, 0.1158]], "relaxed_in": "r²SCAN+rVV10", "starting_structure": "a calculated one from the Materials Project"}, "ground_state": {"method": "r²SCAN+rVV10", "program": "our DFT code", "energy_above_hull_meV_per_atom": 53, "magnetic_order_without_the_4f_moments_of_Nd": "antiferromagnetic"}, "notes_on_the_results": {"notes": ["A strained cell's electrons did not reach self-consistency.", "The remaining notes are on the crystal's structure and ground state.", "The crystal's relaxation moved far from the starting structure.", "With an open 4f shell on Yb, the crystal may really have a gap: in our tests r²SCAN left none in NaYbS₂, to which HSE06 gave 2.2 eV."]}, "run_times": {"this_calculation": ["Our DFT code, r²SCAN+rVV10 relaxation in a fixed cell for the elastic constants, with its SCF unconverged, 5 runs (20 atoms, 300 k-points, spin-polarised): 16 to 39 min each on 16 vCPUs (AMD EPYC), summing to 2.1 h.", "Our DFT code, r²SCAN+rVV10 relaxation in a fixed cell for the elastic constants (20 atoms, 300 k-points, spin-polarised, 6 steps): 84 min on 16 vCPUs (AMD EPYC).", "Together these used 57 vCPU-hours."]}}